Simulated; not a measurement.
{"formula": "TiHg", "space_group": "P4/mmm", "property": "a calculation that gave no result", "of": {"calculation": "magnetocrystalline anisotropy", "settings": {"functional": "r2SCAN", "self-consistent": false}}, "method": {"name": "magnetocrystalline anisotropy, for the crystal as relaxed in r²SCAN", "program": "dft"}, "notes": ["The remaining notes are on the crystal's structure and ground state.", "r²SCAN can give a metal moments that are too large, or that the real one lacks, and can choose the wrong order."], "structure": {"cell": {"a": 3.013, "c": 4.099}, "sites": [["Ti", "1a", 0, 0, 0], ["Hg", "1d", 0.5, 0.5, 0.5]], "relaxed_in": "r²SCAN", "starting_structure": "a measured one from the Crystallography Open Database"}, "ground_state": {"method": "r²SCAN", "program": "dft", "energy_above_hull_meV_per_atom": 0, "magnetic_order": "antiferromagnetic"}, "notes_on_the_results": {"notes": ["The anisotropy is not settled, since the spins' response to spin–orbit coupling could not be solved."]}, "run_times": {"this_calculation": ["r²SCAN single point with force-theorem magnetic anisotropy, stopped by an error (4 atoms, 486 k-points, spin-polarised): 9 s on 16 vCPUs (AMD EPYC)."]}}